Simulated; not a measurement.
{"formula": "SrMg3Ir2", "space_group": "P6/mmm", "property": "electric field gradients and quadrupole couplings", "method": {"name": "r²SCAN", "program": "dft", "known_error": "These runs use's own PAW data, which differ from the ground state's."}, "notes": ["The gradients are for atoms at rest. Vzz is the tensor's principal value of largest size. A coupling is the size of eQVzz/h, for the isotope's tabulated quadrupole moment Q (Stone, IAEA, INDC(NDS)-0833, 2021). A site's number counts its element's sites in the structure's order.", "Spin–orbit coupling is left out, which can move the gradients at and beside Ir. In our tests it moved some heavy elements' by next to nothing, and Bi's in Bi₂Se₃ by over half."], "caution": "Some of these results are doubtful; see the notes after them.", "structure": {"cell": {"a": 9.898, "c": 4.408}, "sites": [["Sr", "1a", 0, 0, 0], ["Sr", "2d", "1/3", "2/3", 0.5], ["Mg", "3f", 0.5, 0, 0], ["Mg", "6k", 0.2912, 0, 0.5], ["Ir", "6l", 0.1729, 0.3458, 0]], "relaxed_in": "r²SCAN", "starting_structure": "a calculated one from the Alexandria database"}, "values": {"sites": {"Sr1": {"Vzz_1e21_V_per_m2": 10.0, "asymmetry": 0.0, "isotope": "87Sr", "quadrupole_coupling_size_MHz": 74.1, "highest_NQR_line_MHz": 12.3}, "Sr2": {"Vzz_1e21_V_per_m2": -1.38, "asymmetry": 0.0, "isotope": "87Sr", "quadrupole_coupling_size_MHz": 10.2, "highest_NQR_line_MHz": 1.69}, "Mg1": {"Vzz_1e21_V_per_m2": -3.79, "asymmetry": 0.54, "isotope": "25Mg", "quadrupole_coupling_size_MHz": 18.2, "highest_NQR_line_MHz": 5.21}, "Mg2": {"Vzz_1e21_V_per_m2": 2.95, "asymmetry": 0.83, "isotope": "25Mg", "quadrupole_coupling_size_MHz": 14.2, "highest_NQR_line_MHz": 3.87}, "Ir": {"Vzz_1e21_V_per_m2": -16.0, "asymmetry": 0.5, "Vzz_axis": "at right angles to c", "isotope": "191Ir", "quadrupole_coupling_size_MHz": 315, "highest_NQR_line_MHz": 164}}}, "ground_state": {"method": "r²SCAN", "program": "dft", "energy_above_hull_meV_per_atom": 71, "magnetic_order": "none"}, "notes_on_the_results": {"notes": ["By Löwdin's projections in the DFT code, Ir's d orbitals hold 8.59 electrons, and dxy + dx²−y² − (dxz + dyz)/2 − dz² is +0.22, with z along the axis of Vzz. These counts move charge from anions to cations, so they compare only between sites with like neighbours, and to about 0.03 electron. A positive imbalance makes Vzz more positive, but uneven p orbitals, which aren't counted, often outweigh it.", "The gradient at Ir is less sure than the known error says.", "At Sr1, Sr2, Mg1 and Mg2, a coarser mesh of k-points may change the gradient by up to a quarter, or by 0.04 × 10²¹ V/m² where it is small.", "Where the asymmetry is near 1, Vzz's sign and axis say little."]}, "run_times": {"this_property": ["r²SCAN single point with electric field gradients (18 atoms, 735 k-points): 2.9 min on 4 vCPUs (Intel Xeon).", "r²SCAN single point with electric field gradients on a coarser k-mesh as a check (18 atoms, 275 k-points): 75 s on 4 vCPUs (Intel Xeon).", "r²SCAN single point (18 atoms, 275 k-points): 60 s on 4 vCPUs (Intel Xeon).", "Together these used 21 vCPU-minutes."]}}